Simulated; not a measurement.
{"property": "capture of carriers at a defect's level", "host": "wurtzite AlN", "formula": "AlN", "space_group": "P6_3mc", "defect": "Si on a site of Al next to a vacancy of Al", "symbol": "Si_Al–v_Al", "level": "(0/-1)", "series": ["Capture at the levels of Si_Al–v_Al in wurtzite AlN", "Capture at the (0/-1) level of Si_Al in wurtzite AlN, alone and with a neighbouring defect", "Capture at the (0/-1) level of v_Al in wurtzite AlN, alone and with a neighbouring defect"], "method": "Every value is calculated by DFT, and not measured, in our plane-wave PAW DFT code. Each is under its method's name: the screened hybrid HSE06; DD-r²SCAN, which is r²SCAN with a share of 1/ε∞ = 0.236 of unscreened exact exchange; the middle-range hybrid HISS; or plain r²SCAN, whose gap is too narrow. The cell has 160 sites, on r²SCAN's lattice, with one mean-value k-point and smooth cutoffs centred on 480 eV (HSE06 and HISS) and 510 eV (DD-r²SCAN and r²SCAN). Each charge's start came from a search of many sites, shapes and spins in r²SCAN and HSE06, on an earlier build. HSE06 relaxed those starts. To find two states that a downhill path joins, one charge's structure is then given the other charge and relaxed. Each method relaxed both states at those spins, and followed each along the line through the minima, with closed shells kept unpolarised. Lower electronic states were searched for at both minima's structures, and not at the other points. The points take a looser SCF tolerance than the default, which moved a test's energy by under 0.2 meV. Where the carrier leaves its orbital on the defect, the difference of the two curves is extended as a straight line. Levels have Kumagai and Oba's correction (Phys. Rev. B 89, 195205), and count from that method's own band edges. The ions beyond the cell are added, as a second vibration that a point charge displaces, to the relaxation energies, Huang–Rhys factors, light, barriers and cross-sections. Cross-sections follow Alkauskas, Yan and Van de Walle (Phys. Rev. B 90, 075202), on each method's anharmonic curves. All take HSE06's electron–phonon coupling with the bands within 26 meV of the edge, uncorrected for the cell's charge, and a point charge's Sommerfeld factor at HSE06's harmonic mean mass. That analysis is by our own code. There is no spin–orbit coupling, dispersion term, vibrational entropy or narrowing of the gap by vibrations.", "lab_check": {"result": "This kind missed most of the marks that were set before it was compared with measurements. Only its levels passed. The figures are HSE06's, mostly for Si, Ge and GaN, and no gate oxide or silicon nitride was checked.", "levels": "Passed in HSE06 and DD-r²SCAN, and missed in the other two. 55 of 57 were found, and missed by 0.13 eV on average (10% of the gap), and by up to 0.67. DD-r²SCAN's missed by 0.13, HISS's by 0.18 and r²SCAN's by 0.28. Differences within a host missed by 0.14 eV, which is 90% of their mean size, though those over 0.2 eV had the right sign in 93% of pairs. The only three in oxides (Ga₂O₃ and ZnO) were all about 0.4 eV too shallow (34 to 71% of their depth). HSE06's gaps of GaN and AlN are 8% too narrow, and the other hybrids' 5 to 16% too wide. Oxides' gaps may be further off.", "relaxation_energies": "Missed. 20 were too large by 0.17 eV on average (53% of the measured mean), as an offset and not a factor, and the other hybrids' were larger still. In GaN about 0.07 eV of that comes from how the measured ones are defined. Changes within a host were good to 28%, and those over 0.1 eV had the right sign in 96% of pairs. Ten phonon energies were 37% too low, largely as they leave out the ions beyond the cell.", "light": "Missed. All 16 energies were too low, by 0.45 eV on average (17%; DD-r²SCAN's missed by 12% and HISS's by 11%) and by up to 1.3 in ZnO, though changes over 0.2 eV within a host all had the right sign. Ten widths in GaN were within 11% on average, but their order was unreliable.", "cross_sections": "Missed badly. 30 of 44 got a value. The 16 that release under three times their relaxation energy were off by a median factor of 10, and by up to 10⁵. The other 14 were off by a median factor of about 6,000, and by up to 10¹⁰ or more, nearly all too low, as were all 7 at attractive centres.", "barriers": "Missed. The cross-sections' own had a value for only 11, which missed by 0.02 eV on average, or as much as their size. Of the 16 classical barriers on the curves, 8 were under 0.1 eV, and the rest were 0.12 to 2.3 eV. So a high barrier or a small cross-section here doesn't show that the real capture is slow."}, "known_error": "A random sample, of 69 levels of 25 defects, was repeated in HSE06 in a cell about twice as large, at one k-point. In gaps over 2 eV the levels moved by 0.3% of the gap on average, the relaxation energies by 1.5% of their mean and the barriers by 5% of theirs. In narrower gaps those were 1.3%, 7% and 27%, the last mostly in a few cases. Cross-sections typically moved under twofold, but at worst by over 10⁵ (in Ge). By the later, fuller set of those repeats, about one in nine distances between the minima, and one in seven Huang–Rhys factors, moved by 10% or more. Searching 26 crossings in all coordinates changed their barriers by about 20% of their mean, and lowered 5 by over 0.1 eV. In a small cell, VASP's HSE06 repeated 172 sums of the two relaxation energies to 0.3% of their mean in the wider gaps, and to 0.5% in the narrower. In one more it ended in another electronic state, and was 55% higher. A barrier that rests on an extended curve is rough. Searching 61 defects again, with three times the random moves, found a lower state at 7 of their 183 stable charges (4%).", "definitions": "Q is the mass-weighted distance along the straight line from the higher charge's minimum (x = 0) to the lower's (x = 1). A charge's relaxation energy is its energy at the other's structure above its own minimum. Its phonon energy is from the cell's curvature along Q about that minimum, and its Huang–Rhys factor counts the phonons in its relaxation. A barrier on the curves is the least classical energy at which the two states meet, with the carrier at its band's edge. Tunnelling or a crossing off the line can make a real activation energy far lower, and a repulsive centre's field adds to it. Marcus's is (released − λ)²/4λ, for the mean relaxation energy λ, where the two are within twofold. A capture is inverted if it releases more than the final charge's relaxation energy. Light's energies are vertical ones, between the level and that band's edge. They're given where they lie in the gap and both charges keep the carrier on the defect, and don't show that it glows. A width is at half height, for a Gaussian. It takes one vibration along the line for all those in the cell, and so is narrower than they would give wherever soft and stiff ones both take part. A cross-section is for direct capture by many phonons alone, into one final structure, and is the coefficient over √(3kT/m), with the density-of-states mass. It leaves out capture through excited or hydrogen-like states, other vibrations, Auger capture and light, so a real one can be far larger. The carrier is taken to be in its band, though many oxides trap holes by themselves. A host's atom between the sites, with an empty site beside it, has sometimes just swung aside by about 1 Å, with its bonds whole. A small v is a vacancy.", "notes_with_values_in_HSE06_unless_they_name_another_method": ["Some of these results are doubtful; see the notes after them."], "band_gap_eV": {"HSE06": 5.59, "DD-r²SCAN": 6.65, "HISS": 6.62, "r²SCAN": 4.91}, "level_above_valence_band_eV": {"HSE06": 2.0, "DD-r²SCAN": 2.57, "HISS": 2.51, "r²SCAN": 1.54}, "distance_between_the_minima_u½Å": {"HSE06": 1.21, "DD-r²SCAN": 1.23, "HISS": 1.24, "r²SCAN": 0.97}, "longest_move_of_an_atom_Å": {"HSE06": 0.12, "DD-r²SCAN": 0.12, "HISS": 0.12, "r²SCAN": 0.09}, "part_of_each_relaxation_energy_from_ions_beyond_the_cell_eV": 0.2, "states": [{"charge": 0, "net_spin_μB": 2, "structure_in_HSE06": "One Si lies on a 4-fold site of Al, with 4 N at 1.69 to 1.80 Å. A 4-fold site of Al is empty, 3.11 Å from the Si.", "relaxation_energy_eV": {"HSE06": 0.66, "DD-r²SCAN": 0.79, "HISS": 0.88, "r²SCAN": 0.53}, "phonon_energy_meV": {"HSE06": 54, "DD-r²SCAN": 58, "HISS": 60, "r²SCAN": 53}, "Huang_Rhys_factor": {"HSE06": 10.0, "DD-r²SCAN": 12.0, "HISS": 13.0, "r²SCAN": 8.1}}, {"charge": -1, "net_spin_μB": 1, "structure_in_HSE06": "One Si lies on a 4-fold site of Al, with 4 N at 1.68 to 1.81 Å. A 4-fold site of Al is empty, 3.10 Å from the Si.", "relaxation_energy_eV": {"HSE06": 0.68, "DD-r²SCAN": 0.84, "HISS": 0.91, "r²SCAN": 0.51}, "phonon_energy_meV": {"HSE06": 58, "DD-r²SCAN": 62, "HISS": 64, "r²SCAN": 58}, "Huang_Rhys_factor": {"HSE06": 10.0, "DD-r²SCAN": 12.0, "HISS": 13.0, "r²SCAN": 7.2}}], "electron_capture": {"reaction": "Si_Al–v_Al(0) + e⁻ → Si_Al–v_Al(-1)", "centre": "neutral", "energy_released_eV": {"HSE06": 3.6, "DD-r²SCAN": 4.08, "HISS": 4.11, "r²SCAN": 3.37}, "barrier_rests_on_an_extended_curve_in": "HSE06, DD-r²SCAN, HISS and r²SCAN", "barrier_on_the_curves_eV": {"HSE06": "over 2.5", "DD-r²SCAN": "over 2.5", "HISS": "over 2.5", "r²SCAN": "over 2.5"}, "Marcus's_barrier_eV": {"HSE06": "over 2.5", "DD-r²SCAN": "over 2.5", "HISS": "over 2.5", "r²SCAN": "over 2.5"}, "emitted_light_eV": {"HSE06": 2.92, "DD-r²SCAN": 3.25, "HISS": 3.2, "r²SCAN": 2.86}, "its_width_at_0_K_eV": {"DD-r²SCAN": 0.55, "HISS": 0.6, "r²SCAN": 0.44}, "absorbed_light_that_frees_the_carrier_eV": {"HSE06": 4.26, "DD-r²SCAN": 4.87, "HISS": 4.99, "r²SCAN": 3.9}, "doubts_on_the_cross_section": "In HSE06 the capture releases over three times its relaxation energy, where one vibration gives far too little, and other routes usually take over.", "direct_multiphonon_cross_section_at_300_K_cm²": {"HSE06": "under 1e-24", "DD-r²SCAN": "under 1e-24", "HISS": "under 1e-24", "r²SCAN": "under 1e-24"}, "in_HSE06": {"coupling_eV_per_u½Å": 0.0064, "coupling_taken_at": "Si_Al–v_Al(-1)", "Sommerfeld_factor_at_300_K": 1.0}}, "hole_capture": {"reaction": "Si_Al–v_Al(-1) + h⁺ → Si_Al–v_Al(0)", "centre": "attractive", "energy_released_eV": {"HSE06": 2.0, "DD-r²SCAN": 2.57, "HISS": 2.51, "r²SCAN": 1.54}, "barrier_rests_on_an_extended_curve_in": "HSE06, DD-r²SCAN, HISS and r²SCAN", "Marcus's_barrier_eV": {"HSE06": 0.65, "DD-r²SCAN": 0.94, "HISS": 0.73, "r²SCAN": 0.49}, "emitted_light_eV": {"HSE06": 1.33, "DD-r²SCAN": 1.77, "HISS": 1.63, "r²SCAN": 1.0}, "its_width_at_0_K_eV": {"HSE06": 0.46, "DD-r²SCAN": 0.51, "HISS": 0.58, "r²SCAN": 0.47}, "absorbed_light_that_frees_the_carrier_eV": {"HSE06": 2.68, "DD-r²SCAN": 3.4, "HISS": 3.42, "r²SCAN": 2.05}, "doubts_on_the_cross_section": "In HSE06 the capture releases over three times its relaxation energy, where one vibration gives far too little, and other routes usually take over. An attractive centre often captures much faster through its hydrogen-like states.", "direct_multiphonon_cross_section_at_300_K_cm²": {"HSE06": 3.2e-20, "DD-r²SCAN": 1.3e-21, "HISS": 8.8e-20, "r²SCAN": 1.1e-17}, "its_range_among_the_hybrids_in_decades": 1.8, "in_HSE06": {"coupling_eV_per_u½Å": 0.045, "coupling_taken_at": "Si_Al–v_Al(-1)", "Sommerfeld_factor_at_300_K": 16.0, "coefficient_at_300_K_cm³_per_s": 2.9e-13, "cross_section_cm²": {"150 K": 4.1e-20, "450 K": 4.7e-20}, "its_activation_energy_near_300_K_eV": 0.01}}, "agreement_between_methods": {"the_level_lies": {"in the gap's lower half": "HSE06, DD-r²SCAN, HISS and r²SCAN"}, "the_lower_barrier_on_the_curves_is": {"the hole's": "HSE06, DD-r²SCAN, HISS and r²SCAN"}, "the_electron's_capture_is": {"inverted": "HSE06, DD-r²SCAN, HISS and r²SCAN"}, "the_hole's_capture_is": {"inverted": "HSE06, DD-r²SCAN, HISS and r²SCAN"}, "range_of_λ_among_the_hybrids_as_percent_of_its_mean": 28}, "atoms_in_HSE06": {"orbital_that_takes_the_carrier": "By Löwdin's projections at x = 0.5 and one k-point, which can make like atoms differ, it has 58% on N6 (mostly p) and 16% on N5 (mostly p), and 3% on the half of the atoms that is furthest from the defect.", "bonds_and_near_distances_that_change_most_Å_from_0_to_-1": ["N7–N5 3.404 → 3.506", "N1–N5 3.391 → 3.484", "Al2–N6 1.887 → 1.799", "Al3–N6 1.868 → 1.790", "Al1–N6 1.860 → 1.787", "N7–N6 3.511 → 3.460", "Al1–N3 1.923 → 1.967", "N8–Al2 1.870 → 1.909", "Al4–N9 1.941 → 1.979"], "shortest_distances_between_a_vacancy's_neighbours_Å": ["N–N 3.39 → 3.44 (3.07 in the perfect crystal)", "N–N 3.39 → 3.48 (3.07 in the perfect crystal)", "N–N 3.40 → 3.51 (3.07 in the perfect crystal)", "N–N 3.48 → 3.45 (3.11 in the perfect crystal)", "N–N 3.51 → 3.46 (3.11 in the perfect crystal)", "N–N 3.59 → 3.61 (3.11 in the perfect crystal)"], "columns": "atom | place at x = 0, in Å from the defect's middle | move to x = 1, in Å | moments at x = 0 and 1, in μB | Bader charges likewise", "nearest_atoms": ["Si1 | -1.55 -0.02 0.00 | 0.01 0.01 0.00 | 0.00 0.00 | 3.13 3.13", "N1 | -0.26 -0.92 -0.61 | -0.01 -0.02 0.00 | 0.01 0.01 | -2.39 -2.40", "N2 | -1.57 0.02 1.79 | 0.00 0.00 0.00 | 0.00 0.00 | -2.46 -2.47", "N3 | -1.57 1.69 -0.56 | 0.00 0.00 0.00 | 0.00 0.00 | -2.46 -2.46", "N4 | -3.07 -0.81 -0.55 | 0.00 0.00 0.00 | 0.00 0.00 | -2.46 -2.46", "N5 | 1.58 0.03 2.07 | -0.01 -0.03 0.11 | 0.13 0.02 | -2.32 -2.41", "N6 | 1.56 2.04 -0.66 | 0.01 -0.07 0.03 | 0.70 0.02 | -1.78 -2.40", "N7 | 3.32 -1.00 -0.66 | 0.01 -0.01 -0.01 | 0.70 0.72 | -1.78 -1.76", "N8 | 1.54 0.01 -3.06 | 0.00 0.01 -0.01 | 0.01 0.01 | -2.47 -2.48", "Al1 | -0.03 2.68 0.04 | 0.09 -0.02 -0.04 | 0.03 0.00 | 2.48 2.48", "Al2 | 1.56 1.80 -2.53 | 0.00 0.01 0.11 | 0.03 0.00 | 2.48 2.48", "Al3 | 3.15 2.73 0.04 | -0.07 -0.02 -0.04 | 0.03 0.00 | 2.48 2.48", "Al4 | 1.55 0.02 4.91 | 0.00 0.00 -0.06 | 0.00 0.00 | 2.48 2.48", "N9 | 1.55 0.01 6.85 | 0.00 0.00 -0.02 | 0.00 0.00 | -2.48 -2.48"]}, "curves_in_HSE06": {"columns": "x | Q in u½Å | the cell's energy in eV above its own minimum, of Si_Al–v_Al(0) | of Si_Al–v_Al(-1). Brackets mark a point that the curve leaves out, as one charge's electrons are changing their state there or before it, and a dash one that wasn't obtained.", "points": ["-2.25 | -2.72 | 2.590 | –", "-1.64 | -1.98 | 1.394 | –", "-1.07 | -1.29 | 0.598 | (1.351)", "-0.52 | -0.63 | 0.144 | (0.813)", "0.00 | 0.00 | 0.000 | (0.482)", "0.25 | 0.30 | 0.032 | 0.302", "0.50 | 0.60 | 0.125 | 0.141", "0.75 | 0.91 | 0.273 | 0.036", "1.00 | 1.21 | 0.462 | 0.000", "1.49 | 1.80 | 0.914 | 0.149", "1.98 | 2.40 | (1.548) | 0.609", "2.48 | 3.00 | – | 1.408", "2.99 | 3.62 | – | 2.609"]}, "host_crystal": {"primitive_cell_Å": ["3.1071 0.0000 0.0000", "-1.5536 2.6908 0.0000", "0.0000 0.0000 4.9789"], "supercell_matrix": [[-4, 0, 0], [1, -2, 2], [2, 5, 0]], "nearest_image_Å": 12.4, "means_over_directions_in_r²SCAN": {"optical_permittivity": 4.24, "static_permittivity": 8.23, "mean_longitudinal_optical_phonon_meV": 113}, "masses_of_one_band_and_valley_in_HSE06": {"electron": {"density_of_states": 0.3, "harmonic_mean": 0.3}, "hole": {"density_of_states": 1.6, "harmonic_mean": 0.64}}}, "notes_on_the_results": {"notes_with_values_in_HSE06_unless_they_name_another_method": ["In HSE06 the carrier moves to other atoms on the way to the valence band, and the curves follow it. Its first orbital might give a lower barrier.", "In HSE06 the carrier changes its orbital on the defect between the minima. The curves keep to one orbital, so barriers beyond that change are less sure."]}, "run_times": ["HSE06 relaxation and search for lower electronic states in our DFT code, 3 runs (159 atoms): 18 to 25 s each on one H100.", "HSE06 in our DFT code: both charges' relaxations, the points of both curves, and the searches for lower electronic states (159 atoms): 125 s on one H100.", "HSE06 relaxation of the perfect supercell, and band edges in the primitive cell, in our DFT code (160 atoms): 16 s on one H200.", "HSE06 electron–phonon couplings with the band edges in our DFT code (159 atoms): 97 s on one H100.", "DD-r²SCAN in our DFT code: both charges' relaxations, the points of both curves, and the searches for lower electronic states (159 atoms): 176 s on one H100.", "DD-r²SCAN relaxation of the perfect supercell, and band edges in the primitive cell, in our DFT code (160 atoms): 17 s on one H200.", "HISS in our DFT code: both charges' relaxations, the points of both curves, and the searches for lower electronic states (159 atoms): 171 s on one H100.", "HISS relaxation of the perfect supercell, and band edges in the primitive cell, in our DFT code (160 atoms): 34 s on one H200.", "r²SCAN in our DFT code: both charges' relaxations, the points of both curves, and the searches for lower electronic states (159 atoms): 722 s on 32 vCPUs (AMD EPYC 9755).", "r²SCAN relaxation of the perfect supercell, and band edges in the primitive cell, in our DFT code (160 atoms): 12 s on one H200."]}